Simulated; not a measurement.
{"formula": "LaCuO2", "space_group": "R-3m", "property": "relaxed structure and ground state", "method": {"name": "RPBE", "program": "dft", "in_general": "The crystal is relaxed with density functional theory in a plane-wave PAW code, using RPBE, a GGA functional, with spin. DFT starts from a learned potential's guess (PET-MAD or PET-OMat) where that lies near the starting structure, and from the starting structure too where the guess goes far. A few collinear magnetic orders are tried wherever a moment survives, and the relaxation keeps the starting symmetry unless such an order lowers it. All this is at 0 K, for perfectly ordered crystals, without zero-point energy, spin–orbit coupling, a Hubbard U or long-range dispersion forces."}, "values": {"volume_Å3_per_atom": 18.89, "density_g_per_cm3": 5.15, "formation_energy_eV_per_atom": -2.219, "band_gap_eV": 2.59, "least_direct_gap_eV": 2.61, "magnetic_order": "none"}, "structure": {"cell": {"a": 3.896, "c": 17.242}, "sites": [["La", "3a", 0, 0, 0], ["Cu", "3b", 0, 0, 0.5], ["O", "6c", 0, 0, 0.3935]], "relaxed_in": "RPBE", "starting_structure": "a measured one from the Crystallography Open Database", "before_relaxation": {"space_group": "R-3m", "cell": {"a": 3.83, "c": 17.1}, "sites": [["La", "3a", 0, 0, 0], ["Cu", "3b", 0, 0, 0.5], ["O", "6c", 0, 0, 0.392]]}}, "measured": ["Measured at an unlisted temperature: a = 3.830 Å and c = 17.100 Å (Haas and Kordes, Zeitschrift für Kristallographie 129, 259, 1969; COD 9008169). The relaxed volume is 4.3% larger. In the measured cell, the relaxed fractional coordinates put every atom within 0.03 Å of its measured place."], "notes_on_the_results": {"notes": ["Relaxed LaCuO₂: space group R-3m, 4 atoms in the primitive cell, 18.89 Å³ per atom, 5.15 g/cm³", "Neighbours: La has 6 O at 2.48 Å. Cu has 2 O at 1.84 Å (180° apart). O has 1 Cu at 1.84 Å and 3 La at 2.48 Å. The shortest La–Cu distance is 3.65 Å, La–La 3.90 Å and Cu–Cu 3.90 Å.", "Formation energy: −2.219 eV per atom, from double hcp La (space group P6_3/mmc), fcc Cu (space group Fm-3m) and O₂ molecules.", "Magnetism: no moments survive from a start with parallel spins.", "Band gap (RPBE): 2.59 eV, indirect, from the zone-boundary point k = (0, 0, 1.5) to the zone-boundary point k = (0.5, 0, 0.5). The least direct gap is 2.61 eV, at the zone-boundary point k = (0.5, 0, 0.5). Here k is in the reciprocal axes of the conventional cell."]}, "run_times": {"this_calculation": ["RPBE single point, 2 runs (4 atoms): 4 s (196 k-points, spin-polarised) and 4 s (500 k-points) on 4 vCPUs (AMD EPYC).", "RPBE relaxation (4 atoms, 196 k-points, 6 steps): 5 s on 4 vCPUs (AMD EPYC).", "RPBE single point with band energies, 2 runs (4 atoms, 196 k-points): 4 s (bands at 100 k-points) and 4 s (bands at 8 k-points) on 4 vCPUs (AMD EPYC).", "Together these used 84 vCPU-seconds."]}}